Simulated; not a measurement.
{"formula": "Mn2VAl", "space_group": "Fm-3m", "property": "relaxed structure and ground state", "method": {"name": "BEEF-vdW", "program": "VASP 6.6.1", "in_general": "The crystal is relaxed with density functional theory in VASP, a plane-wave PAW code, using BEEF-vdW, a nonlocal van der Waals functional that was trained on molecules, solids and surfaces, with spin. DFT starts from a learned potential's guess (PET-MAD or PET-OMat) where that lies near the starting structure, and from the starting structure too where the guess goes far. A few collinear magnetic orders are tried wherever a moment survives, and the relaxation keeps the starting symmetry unless such an order lowers it. All this is at 0 K, for perfectly ordered crystals, without zero-point energy, spin–orbit coupling or a Hubbard U. VASP gives the energies, forces and stresses, and our own optimiser moves the atoms and the cell, with the stress corrected for the finite cutoff."}, "structure": {"cell": {"a": 5.828}, "sites": [["Mn", "8c", 0.25, 0.25, 0.25], ["V", "4a", 0, 0, 0], ["Al", "4b", 0.5, 0.5, 0.5]], "relaxed_in": "BEEF-vdW", "starting_structure": "a calculated one from the Materials Project", "before_relaxation": {"space_group": "Fm-3m", "cell": {"a": 6.061}, "sites": [["Mn", "8c", 0.25, 0.25, 0.25], ["V", "4a", 0, 0, 0], ["Al", "4b", 0.5, 0.5, 0.5]]}}, "values": {"volume_Å3_per_atom": 12.37, "density_g_per_cm3": 6.3, "formation_energy_eV_per_atom": -0.331, "band_gap_eV": 0.0, "magnetic_order": "ferrimagnetic", "net_spin_moment_μB_per_formula_unit": 2.0, "largest_atomic_spin_moment_μB": 1.48}, "notes_on_the_results": {"notes": ["Relaxed Mn₂VAl: space group Fm-3m, 4 atoms in the primitive cell, 12.37 Å³ per atom, 6.30 g/cm³", "Neighbours: Mn has 4 V at 2.52 Å, 4 Al at 2.52 Å and 6 Mn at 2.91 Å. V has 8 Mn at 2.52 Å and 6 Al at 2.91 Å. Al has 8 Mn at 2.52 Å and 6 V at 2.91 Å.", "Formation energy: −0.331 eV per atom, from α-Mn (space group I-43m, taken as ferrimagnetic, unlike the real metal), bcc V (space group Im-3m) and fcc Al (space group Fm-3m).", "Magnetism: ferrimagnetic, with a net moment of 2.00 μB per formula unit (μ₀M = 0.471 T). Spins are opposed in all of the Mn–V pairs at 2.52 Å and in none of the Mn–Mn pairs at 2.91 Å. The moments within atomic spheres, whose radii are about 0.4 of each atom's shortest bond and so grow with it, are Mn 1.48, V −0.87 μB.", "This is the lowest state found from 14 collinear starts. On the structure relaxed from parallel spins, rougher runs with fewer k-points give the states these energies in meV per Mn or V atom, by the share of pairs that are opposed: this order (all of Mn–V at 2.52 Å and none of Mn–Mn at 2.91 Å), 0; 3/4 of Mn–V at 2.52 Å and half of Mn–Mn at 2.91 Å (0.3 μB on V), +65; 2/3 of Mn–Mn at 2.91 Å (1.1 μB on Mn and no moment on V), +79. Some spins of a parallel start turned over by themselves, so there is no relaxed parallel state to compare with. The list leaves out further states, from +90 up.", "Band gap (BEEF-vdW): none, so it is a metal. The density of states at the Fermi level, averaged over about 0.1 eV, is 0.77 per eV per atom. Its spin polarisation is 100%, in favour of the minority spin. It is a half-metal: the majority spin has a gap of 0.36 eV, with the Fermi level 0.06 eV above the gap's lower edge."]}, "run_times": {"this_calculation": ["VASP, BEEF-vdW single point, 16 runs: from 19 s (4 atoms, 8×8×8 k-mesh, light settings) to 3.0 min (8 atoms, 256 k-points, spin-polarised, light settings) on 16 vCPUs, summing to 24 min.", "The learned potential PET-OMat, finite-difference Hessian to precondition DFT's relaxation, 3 runs: from 14 s (8 atoms) to 15 s (4 atoms) on 4 vCPUs (AMD EPYC), summing to 44 s.", "VASP, BEEF-vdW relaxation, 3 runs (spin-polarised): from 93 s (4 atoms, 7×7×7 k-mesh, 3 steps) to 4.7 min (8 atoms, 245 k-points, 4 steps) on 16 vCPUs, summing to 9.2 min.", "VASP, BEEF-vdW single point with band energies (4 atoms, 13×13×13 k-mesh, bands at 107 k-points, spin-polarised): 91 s on 16 vCPUs (Intel Xeon).", "Together these used 9.3 vCPU-hours."]}}